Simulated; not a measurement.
{"subject": "A step of wet etching: the Si–O bond of Si(OH)₃–OSiH₃, attacked in water by water, helped by F⁻, with 3 further water molecules", "context": "The cluster is a free molecule that stands for one site of SiO₂, with no lattice to hold it. The etchant is met in ammonium fluoride. Clusters and etchants are crossed systematically, so this needn't be a workable etch, and one step's rate isn't a film's etch rate.", "cluster_smiles": "O[Si:1](O)(O)[O:2][SiH3]", "etchant_smiles": "[OH2:3].[F-]", "numbered_atoms": "1 is the centre, 2 leaves it, and 3 or an atom like it attacks. Protons on N, O, S and halogens are free to move, so the names are of the starting forms.", "total_charge": -1, "method": {"search": "A learned potential (OrbMol-v2), with a correction for the solvent that we fitted to DFT, searched at random for the complexes, intermediates and saddles, with protons passing directly or by way of the other molecules. It kept only paths on which the named etchant breaks the named bond, though a water may bind the centre too, and which leave the cluster's other bonds whole. So an attack by another of the molecules, on another bond or on a capping group may be faster. Most of that search ran on a quicker network that we taught to copy the potential, which then refined the lowest. All structures are closed shells, so no path by way of radicals, or of the solid's own electrons and holes, was searched.", "structures_and_vibrations": "B3LYP-D4 in PySCF, in a C-PCM continuum of water with SMD's radii (but at least 2 Å for metals), then converged the lowest candidates, followed each saddle downhill to both its ends by relaxations in short steps, and gave the vibrations, by differences of its forces. Its basis is def2-SVP on H to F, and def2-TZVP on heavier atoms without the main groups' f functions, with diffuse functions on N, chalcogens and halogens. Every structure, vibration and energy here is from DFT or beyond. ", "energies": "Final energies are single points by PySCF, in the def2-TZVPD basis with density fitting, in SMD's continuum of water at 25 °C, with SMD18's radii for Br and I and at least 2 Å for each metal. Elements past Kr have def2's scalar-relativistic core potentials, and there is no other relativity, no spin–orbit coupling and no counterpoise correction. The second continuum is C-PCM, with 1.2 times the van der Waals radii (1.32 Å for H, and at least 2.4 Å for metals) and no surface tensions. The values in a vacuum are on the same structures. There most ions with two or more negative charges don't bind their last electrons, which only the basis holds in. CCSD(T) is a composite estimate of its basis limit in a vacuum, with ωB97M-V's solvation energy added: Hartree–Fock in quadruple zeta, MP2's correlation extrapolated from triple and quadruple zeta (both by PySCF), and Psi4's DLPNO-CCSD(T) less its local MP2 in triple zeta, with its normal cut-offs, but for a tight one on pairs and looser ones on triples. The bases are jun-cc-pV(n+d)Z for H, B to F and Al to Cl, cc-pwCVnZ for the d block, and aug-cc-pwCVnZ less its highest diffuse shell for the heavier p block, with core potentials from Cu on. The d block's outer cores and the heavier p block's d shells are correlated, and other cores are frozen. On 14 small reactions of ours, the local approximation was 0.014 eV (0.6% of their mean size) from canonical CCSD(T) on average, and at most 0.04 eV (3%), and bound every complex a little too weakly.", "charges_and_bond_orders": "Charges, Wiberg's bond orders (both in intrinsic atomic orbitals) and frontier levels are ωB97M-V's in SMD. Atoms are numbered by their lines in that point's own structure, and angles are in degrees.", "free_energies": "A free energy adds to each method's energy the zero-point and thermal terms of a rigid rotor and harmonic oscillator, with Grimme's free-rotor entropy for soft modes, at 1 mol/L. Each state is the lowest arrangement that was found for it, with no symmetry number or entropy of conformers, so values are for one bond. Changes of conformer and of hydrogen bonds, the moves of protons away from an intermediate's centre or within the reactants' and products' complexes, and a metal's uptake of water are all taken to be fast.", "barriers_and_rates": "The barrier is the largest rise in free energy along the path, from the separate reactants, their complex, or any intermediate that is reached before that rise's top. B3LYP-D4, with estimated thermal terms, judges which minima off the path are so reached. But where such a minimum seemed deep enough to raise the barrier, and its way in lay within about 30 kJ/mol of that top, ωB97M-V at 25 °C settles it for all methods. Every method's barrier is along the path that is lowest by ωB97M-V, which needn't be its own lowest. Rates are Eyring's, with no tunnelling or recrossing. The continuum is that of pure water at 25 °C at every temperature, which is a rough stand-in for a hot or concentrated bath, and its own entropy is counted in the energy. Bringing molecules together costs a gas's entropy here, so a barrier from the separate reactants probably grows too fast with temperature, by roughly 15 kJ/mol in 100 K, and these rates give no reliable activation energy."}, "known_errors": "These calculations missed their check against measurements, in every method. On 31 measured rates of molecules in water, ωB97M-V's barriers are 13 kJ/mol (17%) off on average, which is over a hundredfold in rate. It orders 49 of 53 clearly different pairs of molecules' rates rightly, but its differences are about as far off as the measured ones are large. Against 19 etch rates of Si, Ge and their compounds, each taken as one site's barrier, it's 27 kJ/mol (30%) off, and orders only 16 of 21 clear pairs rightly, so it doesn't predict selectivities. Its 22 activation energies are 30 kJ/mol (51%) too low on average. No molecule tested an oxidation, fluoride's attack on Si, or any bond of Si or Ge but Si–O, and nothing tested HfO₂, ZrO₂, a low-k film or any III–V compound but AlN. For Si–O bonds, ωB97M-V's barriers are 13 kJ/mol (19%) too high on average for four methylsiloxanes with H₃O⁺ and OH⁻, but 30 (30%) too low against six etch rates of silica. Water's own path also runs in such a bath, so a barrier above water's doesn't mean that this etchant slows the step. In our own tests, three new searches in place of the one, with an earlier and less thorough way of following them up, moved 102 barriers by 4 kJ/mol (6%) on average, 13 of them by over 10, and by at most 26. Converging and vibrating the structures again in a triple-zeta basis on every atom moved 21 smaller cases' barriers by 1.2 kJ/mol (1.4%) on average, and by at most 4. The forces leave out the grid's response. Adding it, on a finer grid, moved 34 structures' free energies by 0.3 kJ/mol on average (0.4% of a typical barrier), and by at most 3.", "separate_reactants": {"about": "The zero of every level is the cluster alone at 1 mol/L, and the etchant together with its waters at 1 mol/L, each in the continuum. The etchant's waters are arranged as in a further search, for forms with fewer hydrogen bonds, whose softer vibrations lower the free energy. ", "cluster": {"centre": "Si2", "centre's_charge": 1.97, "centre's_neighbours": [{"atoms": "Si2–O5", "group": "O(Si), which leaves", "length_ang": 1.618, "bond_order": 0.72, "charge": -1.03, "hydrogen_bonds_accepted": 0}, {"atoms": "Si2–O1", "group": "OH", "length_ang": 1.633, "bond_order": 0.75, "charge": -0.91, "hydrogen_bonds_accepted": 0, "angle_from_the_leaving_atom": 112}, {"atoms": "Si2–O3", "group": "OH", "length_ang": 1.638, "bond_order": 0.75, "charge": -0.92, "hydrogen_bonds_accepted": 0, "angle_from_the_leaving_atom": 105}, {"atoms": "Si2–O4", "group": "OH", "length_ang": 1.633, "bond_order": 0.75, "charge": -0.91, "hydrogen_bonds_accepted": 0, "angle_from_the_leaving_atom": 112}], "highest_filled_eV": -11.136, "lowest_empty_eV": 0.59}, "etchant_with_its_waters": {"molecules": "F⁻ + 4 H₂O", "highest_filled_eV": -11.175, "imaginary_modes_counted_as_real_per_cm": ["52i", "10i"]}}, "mechanism": "associative: the centre takes a new group, and the bond breaks afterwards", "lowest_path_found": [{"point": "the reactants' complex", "molecules": "Si₂H₆O₄ + F⁻ + 4 H₂O", "free_energy_at_25_C_kJ_per_mol": {"ωB97M-V": 24.5, "PBE0-D3(BJ)": 18.4, "r²SCAN-D4": 11.8, "LC-ωPBE-D3(BJ)": 31.1, "CCSD(T)": 31.4, "ωB97M-V in C-PCM": 13.1}, "energy_without_thermal_terms_by_ωB97M-V_kJ_per_mol": -67.2, "centre": "Si2", "centre's_charge": 1.93, "centre's_neighbours": [{"atoms": "Si2–O5", "group": "O(Si), which leaves", "length_ang": 1.628, "bond_order": 0.71, "charge": -1.02, "hydrogen_bonds_accepted": 0}, {"atoms": "Si2–O1", "group": "OH", "length_ang": 1.628, "bond_order": 0.78, "charge": -0.96, "hydrogen_bonds_accepted": 0, "angle_from_the_leaving_atom": 108}, {"atoms": "Si2–O3", "group": "OH", "length_ang": 1.637, "bond_order": 0.75, "charge": -0.94, "hydrogen_bonds_accepted": 0, "angle_from_the_leaving_atom": 107}, {"atoms": "Si2–O4", "group": "OH", "length_ang": 1.64, "bond_order": 0.74, "charge": -0.92, "hydrogen_bonds_accepted": 1, "angle_from_the_leaving_atom": 109}]}, {"point": "saddle 1", "what": "Between the two ends of its descents, Si2–O10 forms and H23 moves from O10 to F8.", "unstable_mode_per_cm": "144i", "that_mode_mostly_changes": ["Si2–O10"], "free_energy_at_25_C_kJ_per_mol": {"ωB97M-V": 85.3, "PBE0-D3(BJ)": 86.9, "r²SCAN-D4": 79.0, "LC-ωPBE-D3(BJ)": 92.5, "CCSD(T)": 94.4, "ωB97M-V in C-PCM": 78.4}, "energy_without_thermal_terms_by_ωB97M-V_kJ_per_mol": -10.1, "centre": "Si2", "centre's_charge": 1.89, "centre's_neighbours": [{"atoms": "Si2–O5", "group": "O(Si), which leaves", "length_ang": 1.68, "bond_order": 0.63, "charge": -1.02, "hydrogen_bonds_accepted": 1}, {"atoms": "Si2–O1", "group": "OH", "length_ang": 1.647, "bond_order": 0.74, "charge": -0.9, "hydrogen_bonds_accepted": 0, "angle_from_the_leaving_atom": 98}, {"atoms": "Si2–O3", "group": "OH", "length_ang": 1.66, "bond_order": 0.71, "charge": -0.89, "hydrogen_bonds_accepted": 1, "angle_from_the_leaving_atom": 99}, {"atoms": "Si2–O4", "group": "OH", "length_ang": 1.654, "bond_order": 0.72, "charge": -0.88, "hydrogen_bonds_accepted": 1, "angle_from_the_leaving_atom": 98}, {"atoms": "Si2–O10", "group": "OH₂", "length_ang": 2.271, "bond_order": 0.23, "charge": -0.77, "hydrogen_bonds_accepted": 0, "angle_from_the_leaving_atom": 180}], "other_changing_bonds": [{"atoms": "F8–H23", "length_ang": 1.433, "bond_order": 0.2}, {"atoms": "O10–H23", "length_ang": 1.036, "bond_order": 0.64}]}, {"point": "intermediate 1", "what": "an adduct", "molecules": "Si₂H₇O₅⁻ + HF + 3 H₂O", "free_energy_at_25_C_kJ_per_mol": {"ωB97M-V": 69.1, "PBE0-D3(BJ)": 68.3, "r²SCAN-D4": 60.5, "LC-ωPBE-D3(BJ)": 73.0, "CCSD(T)": 74.3, "ωB97M-V in C-PCM": 60.0}, "energy_without_thermal_terms_by_ωB97M-V_kJ_per_mol": -18.0, "centre": "Si2", "centre's_charge": 1.86, "centre's_neighbours": [{"atoms": "Si2–O5", "group": "O(Si), which leaves", "length_ang": 1.767, "bond_order": 0.53, "charge": -1.01, "hydrogen_bonds_accepted": 1}, {"atoms": "Si2–O1", "group": "OH", "length_ang": 1.678, "bond_order": 0.69, "charge": -0.91, "hydrogen_bonds_accepted": 0, "angle_from_the_leaving_atom": 90}, {"atoms": "Si2–O3", "group": "OH", "length_ang": 1.691, "bond_order": 0.66, "charge": -0.89, "hydrogen_bonds_accepted": 1, "angle_from_the_leaving_atom": 92}, {"atoms": "Si2–O4", "group": "OH", "length_ang": 1.675, "bond_order": 0.7, "charge": -0.92, "hydrogen_bonds_accepted": 0, "angle_from_the_leaving_atom": 93}, {"atoms": "Si2–O10", "group": "OH", "length_ang": 1.831, "bond_order": 0.47, "charge": -0.8, "hydrogen_bonds_accepted": 1, "angle_from_the_leaving_atom": 178}]}, {"point": "saddle 2", "what": "Between the two ends of its descents, Si2–O5 breaks and H24 moves from F8 to O5.", "unstable_mode_per_cm": "117i", "that_mode_mostly_changes": ["F8–H24", "O5–H24", "Si2–O5"], "free_energy_at_25_C_kJ_per_mol": {"ωB97M-V": 84.7, "PBE0-D3(BJ)": 85.5, "r²SCAN-D4": 75.1, "LC-ωPBE-D3(BJ)": 90.6, "CCSD(T)": 94.8, "ωB97M-V in C-PCM": 77.1}, "energy_without_thermal_terms_by_ωB97M-V_kJ_per_mol": -4.6, "centre": "Si2", "centre's_charge": 1.86, "centre's_neighbours": [{"atoms": "Si2–O5", "group": "OH(Si), which leaves", "length_ang": 1.952, "bond_order": 0.37, "charge": -0.92, "hydrogen_bonds_accepted": 0}, {"atoms": "Si2–O1", "group": "OH", "length_ang": 1.67, "bond_order": 0.69, "charge": -0.9, "hydrogen_bonds_accepted": 1, "angle_from_the_leaving_atom": 88}, {"atoms": "Si2–O3", "group": "OH", "length_ang": 1.724, "bond_order": 0.62, "charge": -0.96, "hydrogen_bonds_accepted": 0, "angle_from_the_leaving_atom": 179}, {"atoms": "Si2–O4", "group": "OH", "length_ang": 1.68, "bond_order": 0.68, "charge": -0.91, "hydrogen_bonds_accepted": 0, "angle_from_the_leaving_atom": 83}, {"atoms": "Si2–O11", "group": "OH", "length_ang": 1.675, "bond_order": 0.7, "charge": -0.92, "hydrogen_bonds_accepted": 0, "angle_from_the_leaving_atom": 88}], "other_changing_bonds": [{"atoms": "O5–H24", "length_ang": 1.175, "bond_order": 0.45}, {"atoms": "F8–H24", "length_ang": 1.167, "bond_order": 0.38}]}, {"point": "the products' complex", "molecules": "SiH₄O₄ + SiH₄O + F⁻ + 3 H₂O", "free_energy_at_25_C_kJ_per_mol": {"ωB97M-V": 35.0, "PBE0-D3(BJ)": 26.3, "r²SCAN-D4": 20.4, "LC-ωPBE-D3(BJ)": 39.1, "CCSD(T)": 42.4, "ωB97M-V in C-PCM": 25.8}, "energy_without_thermal_terms_by_ωB97M-V_kJ_per_mol": -52.6, "centre": "Si2", "centre's_charge": 1.93, "centre's_neighbours": [{"atoms": "Si2–O5", "group": "OH(Si), which leaves", "length_ang": 3.642, "bond_order": 0, "charge": -0.92, "hydrogen_bonds_accepted": 1}, {"atoms": "Si2–O1", "group": "OH", "length_ang": 1.63, "bond_order": 0.77, "charge": -0.95, "hydrogen_bonds_accepted": 0}, {"atoms": "Si2–O3", "group": "OH", "length_ang": 1.632, "bond_order": 0.76, "charge": -0.95, "hydrogen_bonds_accepted": 0}, {"atoms": "Si2–O4", "group": "OH", "length_ang": 1.64, "bond_order": 0.74, "charge": -0.92, "hydrogen_bonds_accepted": 0}, {"atoms": "Si2–O10", "group": "OH", "length_ang": 1.646, "bond_order": 0.72, "charge": -0.92, "hydrogen_bonds_accepted": 1}]}], "barrier": {"at_25_C_kJ_per_mol": {"ωB97M-V": 85.3, "PBE0-D3(BJ)": 86.9, "r²SCAN-D4": 79.0, "LC-ωPBE-D3(BJ)": 92.5, "CCSD(T)": 94.8, "ωB97M-V in C-PCM": 78.4}, "range_over_the_methods_kJ_per_mol": 16.4, "that_range_as_percent_of_ωB97M-V's_barrier": 19, "by_ωB97M-V_it_runs": "from the separate reactants to saddle 1", "its_parts_by_ωB97M-V_kJ_per_mol": {"energy_in_a_vacuum": -70.7, "the_continuum": 60.6, "zero_point_energy": 22.0, "thermal_enthalpy": -11.3, "minus_T_times_entropy": 84.6}, "the_same_rise_by_the_structures'_B3LYP-D4_kJ_per_mol": 89.2}, "rates": [{"celsius": 25, "barrier_by_ωB97M-V_kJ_per_mol": 85.3, "log10_of_the_rate_per_second_with_1_mol_per_L_of_etchant": {"ωB97M-V": -2.1, "PBE0-D3(BJ)": -2.4, "r²SCAN-D4": -1.1, "LC-ωPBE-D3(BJ)": -3.4, "CCSD(T)": -3.8, "ωB97M-V in C-PCM": -0.9}, "log10_of_the_dilute_rate_constant_from_the_separate_reactants_by_ωB97M-V_L_per_mol_s": -2.1}, {"celsius": 80, "barrier_by_ωB97M-V_kJ_per_mol": 99.7, "log10_of_the_rate_per_second_with_1_mol_per_L_of_etchant": {"ωB97M-V": -1.9, "PBE0-D3(BJ)": -2.1, "r²SCAN-D4": -1.0, "LC-ωPBE-D3(BJ)": -3.0, "CCSD(T)": -3.3, "ωB97M-V in C-PCM": -0.9}}], "net_reaction": {"about": "That bond's reaction with the neutral reagent, between separate molecules in the continuum with no explicit water, each at 1 mol/L but for water, which is pure. Against eight measured equilibria, ωB97M-V's net reactions are 28 kJ/mol (109%) too favourable for the four in which HF replaces a borate's OH, and 6 (47%) off on average for the rest.", "smiles": "O + O[Si](O)(O)O[SiH3] >> O[SiH3] + O[Si](O)(O)O", "free_energy_at_25_C_kJ_per_mol": {"ωB97M-V": 4.7, "PBE0-D3(BJ)": 5.0, "r²SCAN-D4": 3.9, "LC-ωPBE-D3(BJ)": 6.6, "CCSD(T)": 7.1, "ωB97M-V in C-PCM": 5.4}, "energy_without_thermal_terms_by_ωB97M-V_kJ_per_mol": 17.2}, "other_saddles_or_held_points": {"about": "These are the structures' own B3LYP-D4 energies, with no thermal terms, above the reactants' complex. None is on the paths above.", "list": [{"between": ["the reactants' complex", "an adduct"], "is_a_saddle": true, "energy_kJ_per_mol": 63.7, "changing_bonds_ang": ["Si–O 2.20"]}, {"between": ["the products' complex", "an adduct"], "is_a_saddle": true, "energy_kJ_per_mol": 79.9, "changing_bonds_ang": ["Si–O 2.19"]}, {"between": ["the products' complex", "an adduct"], "is_a_saddle": true, "energy_kJ_per_mol": 112.1, "changing_bonds_ang": ["Si–O 2.35", "F–H 1.02", "O–H 1.39"]}]}, "starts_in_the_search": 9641, "series": ["Si–OSiH₃, with OH or F on the centre, in which what changes is the number of F groups on the centre", "Si–OSiH₃, with OH or OSiH₃ on the centre, in which what changes is the number of OSiH₃ groups on the centre", "Si(OH)₂–OSiH₃, with OH or O⁻ on the centre, in which what changes is the number of O⁻ groups on the centre", "Si(OH)₃ bound to another Si through O, in which what changes is the group that leaves", "Si–OSiH₃, with OH or CH₃ on the centre, in which what changes is the number of CH₃ groups on the centre", "Si–OSiH₃, with OH or H on the centre, in which what changes is the number of H groups on the centre", "Si–OSiH₃, with OH or NH₂ on the centre, in which what changes is the number of NH₂ groups on the centre", "Si(OH)₃ bound to SiH₃ through a bridge, in which what changes is the bridge", "Si(OH)₃–OSiH₃ with each etchant"], "structures_ang": {"the separate cluster": ["O -1.291 1.929 0.038", "Si -0.788 0.436 0.470", "O 0.247 0.451 1.739", "O -2.203 -0.311 0.795", "O 0.019 -0.307 -0.720", "Si 1.414 -0.958 -1.309", "H -0.630 2.605 -0.171", "H -0.037 0.858 2.571", "H -2.192 -1.245 1.052", "H 2.207 0.100 -1.977", "H 2.203 -1.549 -0.201", "H 1.050 -2.008 -2.287"], "the reactants' complex": ["O 0.628 0.169 1.444", "Si 0.364 1.103 0.136", "O 1.440 0.834 -1.068", "O -1.146 0.873 -0.461", "O 0.536 2.658 0.585", "Si 1.581 3.861 0.995", "O -1.226 -1.367 -2.267", "F 0.777 -2.313 0.925", "O 1.440 -1.854 -1.517", "O -1.731 -2.674 0.230", "O -2.907 -0.391 1.110", "H 0.686 -0.828 1.290", "H 1.543 -0.112 -1.343", "H -1.827 0.495 0.162", "H 2.510 3.394 2.054", "H 2.363 4.281 -0.193", "H 0.785 5.004 1.498", "H -1.266 -0.520 -1.775", "H -0.282 -1.623 -2.195", "H 1.264 -2.143 -0.572", "H 2.202 -2.363 -1.831", "H -1.683 -2.355 -0.698", "H -0.791 -2.587 0.543", "H -2.519 -1.281 0.892", "H -2.741 -0.263 2.056"], "saddle 1": ["O -2.032 0.774 1.458", "Si -0.762 0.264 0.541", "O -1.036 -0.880 -0.630", "O 0.491 1.315 0.290", "O -0.020 -0.714 1.688", "Si -0.051 -0.835 3.329", "O 2.100 -2.200 0.397", "F -0.489 2.014 -3.079", "O 0.446 -0.392 -3.041", "O -1.769 1.579 -1.013", "O 2.539 0.029 -1.275", "H -2.601 1.455 1.071", "H -0.797 -1.777 -0.347", "H 0.315 2.095 -0.253", "H -1.347 -1.385 3.796", "H 1.039 -1.758 3.724", "H 0.170 0.488 3.965", "H 1.374 -1.791 0.906", "H 2.347 -1.490 -0.238", "H 0.123 0.551 -3.142", "H -0.096 -0.716 -2.293", "H -2.606 1.186 -1.305", "H -1.243 1.765 -1.886", "H 2.007 0.572 -0.658", "H 1.895 -0.149 -2.003"], "intermediate 1": ["O -1.869 1.181 1.551", "Si -0.776 0.659 0.390", "O -1.211 -0.635 -0.609", "O 0.661 1.473 0.108", "O -0.026 -0.429 1.563", "Si -0.261 -0.652 3.168", "O 1.962 -1.946 0.452", "F -0.395 2.334 -2.857", "O -0.065 -0.399 -3.137", "O -1.507 1.790 -0.850", "O 2.497 -1.001 -2.142", "H -2.449 1.904 1.273", "H -0.995 -1.495 -0.220", "H 1.392 1.127 0.637", "H -1.618 -1.173 3.477", "H 0.732 -1.661 3.621", "H -0.043 0.592 3.951", "H 2.741 -1.836 1.017", "H 1.259 -1.398 0.878", "H -0.108 0.576 -3.223", "H -0.527 -0.563 -2.283", "H -2.413 1.554 -1.103", "H -0.901 2.091 -1.915", "H 2.304 -1.313 -1.230", "H 1.615 -0.780 -2.520"], "saddle 2": ["O 0.590 1.033 -0.868", "Si -0.962 1.201 -0.273", "O -1.380 2.255 -1.572", "O -1.259 2.300 0.963", "O -0.463 0.032 1.208", "Si 0.017 0.506 2.725", "O 0.670 -0.663 -3.048", "F -0.794 -2.232 0.716", "O 1.184 -2.596 -1.081", "O 2.603 -0.579 0.146", "O -2.123 0.066 -0.683", "H 1.232 0.507 -0.341", "H -2.330 2.398 -1.670", "H -1.458 3.190 0.638", "H 1.052 1.561 2.647", "H 0.608 -0.697 3.365", "H -1.116 0.967 3.561", "H -0.208 -0.691 -3.455", "H 0.604 0.032 -2.349", "H 0.416 -2.539 -0.468", "H 0.943 -2.016 -1.839", "H 2.719 -0.780 1.087", "H 2.181 -1.387 -0.240", "H -0.591 -1.117 0.995", "H -2.137 -0.751 -0.164"], "the products' complex": ["O 2.264 0.748 1.087", "Si 0.895 0.227 1.802", "O 0.673 -1.382 1.646", "O 1.093 0.593 3.388", "O -1.642 -0.215 -0.773", "Si -2.643 -1.506 -0.521", "O 1.875 1.512 -1.447", "F 0.342 -0.463 -2.250", "O 0.089 3.339 -0.278", "O -0.414 1.040 1.223", "O 1.279 -2.371 -0.765", "H 2.192 1.025 0.128", "H 0.879 -1.794 0.760", "H 0.407 0.314 4.012", "H -1.875 -2.773 -0.434", "H -3.354 -1.262 0.757", "H -3.638 -1.632 -1.617", "H 1.299 0.781 -1.798", "H 1.250 2.233 -1.213", "H -0.724 3.557 -0.758", "H -0.161 2.602 0.324", "H -0.933 0.579 0.507", "H -0.854 -0.312 -1.421", "H 0.764 -3.167 -0.967", "H 0.935 -1.672 -1.390"]}, "run_times": ["search by a learned potential (OrbMol-v2) plus a model of solvation (25 atoms): 554 s on 32 vCPUs (AMD EPYC).", "convergence of saddles, with the descents to their ends, by B3LYP-D4 in C-PCM water, in PySCF, 6 runs (25 atoms): 476 to 1,027 s each on 8 vCPUs (AMD EPYC, Intel Xeon).", "relaxation of the lowest candidates by B3LYP-D4 in C-PCM water, in PySCF, 4 runs (25 atoms): 46 to 501 s each on 8 vCPUs (AMD EPYC, Intel Xeon).", "vibrations by B3LYP-D4 in C-PCM water, in PySCF, 5 runs (25 atoms): 562 to 775 s each on 16 vCPUs (AMD EPYC).", "search by a learned potential (OrbMol-v2) plus a model of solvation, 2 runs (12 to 13 atoms): 74 to 417 s each on 16 vCPUs (AMD EPYC).", "relaxation of the lowest candidates by B3LYP-D4 in C-PCM water, in PySCF, 5 runs (3 to 13 atoms): 17 to 195 s each on 4 vCPUs (AMD EPYC).", "vibrations by B3LYP-D4 in C-PCM water, in PySCF, 5 runs (3 to 13 atoms): 7 to 177 s each on 4 vCPUs (AMD EPYC).", "search by a learned potential (OrbMol-v2) plus a model of solvation, 3 runs (3 to 9 atoms): 10 to 208 s each on 4 vCPUs (AMD EPYC).", "def2-TZVPD single points in PySCF, in four functionals in SMD water, and in ωB97M-V also in C-PCM and a vacuum, 10 runs (3 to 25 atoms): 18 to 1,004 s each on 4 vCPUs (AMD EPYC, Intel Xeon)."]}